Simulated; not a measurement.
{"formula": "C15H10ClNO2", "space_group": "P-1", "property": "band gap under pressure", "method": {"name": "r²SCAN+rVV10, from cells of slightly less and more volume with the shape and atoms relaxed, at 0 K", "program": "dft", "known_error": "In our tests of r²SCAN on nine mostly stiff crystals without moments, the gap's dE/d ln V was on average 1.0 eV from the measured one and its dE/dP 7 meV per GPa, though a soft crystal's error per GPa can be many times that."}, "notes": ["Its molecules, chains or layers are only weakly bound to one another, so the modulus, and any slope per GPa, is rough."], "caution": "The crystal's structure or ground state is in some doubt; see the notes after the results.", "structure": {"cell": {"a": 7.033, "b": 7.362, "c": 11.754, "alpha": 80.87, "beta": 85.05, "gamma": 80.78}, "sites": [["C", "2i", 0.0191, 0.1396, 0.112], ["C", "2i", 0.0559, 0.4361, 0.1618], ["C", "2i", 0.1336, 0.2531, 0.1503], ["C", "2i", 0.1332, 0.4948, 0.8654], ["C", "2i", 0.1699, 0.7916, 0.915], ["C", "2i", 0.2197, 0.0671, 0.5541], ["C", "2i", 0.227, 0.8814, 0.604], ["C", "2i", 0.2463, 0.6083, 0.9039], ["C", "2i", 0.2608, 0.1254, 0.4368], ["C", "2i", 0.2799, 0.7442, 0.534], ["C", "2i", 0.3136, 0.9856, 0.3696], ["C", "2i", 0.3243, 0.7968, 0.4173], ["C", "2i", 0.342, 0.1811, 0.1732], ["C", "2i", 0.384, 0.6885, 0.3244], ["C", "2i", 0.4095, 0.8345, 0.2147], ["H", "2i", 0.0779, -0.0033, 0.1029], ["H", "2i", 0.1462, 0.5251, 0.1896], ["H", "2i", 0.1925, 0.3513, 0.8592], ["H", "2i", 0.1923, 0.8462, 0.6954], ["H", "2i", 0.2572, 0.8805, 0.9455], ["H", "2i", 0.2548, 0.2715, 0.4026], ["H", "2i", 0.2873, 0.5987, 0.5699], ["H", "2i", 0.3928, 0.5521, 0.9255], ["H", "2i", 0.4068, 0.2821, 0.2098], ["H", "2i", 0.4236, 0.1542, 0.0927], ["O", "2i", 0.4076, 0.5219, 0.3231], ["O", "2i", 0.4556, 0.8025, 0.1172], ["N", "2i", 0.3645, 0.0051, 0.2508], ["Cl", "2i", 0.1572, 0.237, 0.6432]], "relaxed_in": "r²SCAN+rVV10", "starting_structure": "a measured one from the Crystallography Open Database"}, "values": {"gap_slope_with_pressure_meV_per_GPa": -126, "gap_slope_with_log_volume_eV": 1.7, "least_direct_gap_slope_with_log_volume_eV": 1.71, "hydrostatic_bulk_modulus_GPa": 13.5}, "ground_state": {"method": "r²SCAN+rVV10", "program": "dft", "energy_above_hull_meV_per_atom": 270, "band_gap_eV": 1.79, "magnetic_order": "none"}, "notes_on_the_results": {"notes": ["With 2% less and more volume (steps of 0.02 in ln V), and the shape and atoms relaxed, the pressure changes by +0.30 and −0.25 GPa, which is a bulk modulus of 13.5 GPa. Each 1% of volume changes a by 0.41%, b by 0.37% and c by 0.24%, and the angles too.", "The r²SCAN+rVV10 gap changes by −35 meV when squeezed and by +33 meV when stretched, so dE/d ln V is 1.70 eV and dE/dP is −125.5 meV per GPa.", "The gap stays direct, so the least direct gap has nearly the same slope.", "The remaining notes are on the crystal's structure and ground state.", "Its volume ends 7% smaller than in the measured structure from which it began. The calculation leaves out thermal and zero-point expansion.", "In our tests on crystals of molecules, so narrow a gap in r²SCAN+rVV10 was typically 25 to 40% narrower than HSE06's, which may itself be too narrow."]}, "run_times": {"this_property": ["r²SCAN+rVV10 relaxation in a fixed cell, 11 runs (58 atoms, 80 k-points): from 26 s (5 steps) to 4.0 min (10 steps) on 16 vCPUs, summing to 19 min.", "r²SCAN+rVV10 single point with band energies, 3 runs (58 atoms, 18 k-points): from 16 s (bands at 22 k-points) to 22 s (bands at 38 k-points) on 16 vCPUs (Intel Xeon), summing to 57 s.", "Together these used 5.2 vCPU-hours."]}}